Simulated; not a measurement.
{"material": "amorphous SiO₂/largely crystalline HfO₂ with an oxide layer of 75% Zr and 25% Sr", "family": "dipole layers between amorphous silica and largely crystalline hafnia", "design": {"dopant": "Sr", "codopant": "Zr", "share": 75}, "added_cations_1e14_per_cm2": {"Sr": 1.81, "Zr": 5.44}, "method": "Learned potentials made this structure. NEP89 quenched the two films, and PET-MAD relaxed them, and then, with every mass set to 25 u, melted the middle of the stack at 5000 K, held it at 3200 K for 4.5 ps, cooled it to 1400 K in 9 ps and then to 100 K, and relaxed it. r²SCAN at 500 eV (PAW, Γ point, dipole correction) then relaxed it for up to 12 steps, towards 0.12 eV/Å. Atoms tagged 0 stayed where the potentials put them, and those tagged 2 moved as one body. The undoped stacks' and crystalline oxides' values were calculated beforehand in the DFT code, with the same PAW files. A threshold shift is the vacuum step of a blank, which is the same stack with a layer of HfO₂, less this stack's.", "check_against_measurements": "This method missed its check: for six elements, differences between mean shifts were 0.32 V off, where 0.25 was allowed and predicting no change gives 0.44. That supports a large change's direction, and not its size. The other quantities are unchecked. Measured with Sr alone, in other stacks: the most negative of five caps of unknown dose (Kirsch et al., Applied Physics Letters, 2008), whose shifts were 0.25 to 0.6 V in size (Sivasubramani et al., VLSI Symposium 2007). No measured shift was compared for Zr.", "limits": "There is no silicon channel, gate metal or fixed charge, and the layer was put at the interface by hand. The potentials have no explicit long-range electrostatics. PET-MAD's energies favour large dipoles more than r²SCAN's do, so it probably exaggerates differences between layers. The slab's free faces can set its gap. The melt's height is fixed by an assumed volume for each oxide, which the added thickness mostly repeats.", "note": "This is one small glass. Its step scatters from glass to glass by 0.6 to 1.2 V, depending on the layer, so only the mean of many is a prediction. A state's shares are as the DFT code divides it among the atoms, and another division would give other shares.", "zero_of_the_shifts": "The blank only adds HfO₂ to HfO₂, which should shift nothing, yet its vacuum step lies 0.26 ± 0.05 V from that of the stack with no layer, for an unknown cause. So the zero of these shifts is unsure by about that much, and those from the blank were mostly more negative than the measured ones.", "threshold_shift_of_all_cells_V": {"mean": -0.429, "standard_error": 0.064, "cells": 127, "mean_from_the_stack_with_no_layer": -0.161}, "r2SCAN": {"vacuum_step_hafnia_less_silica_eV": -1.717, "slab_gap_eV": 3.954, "highest_filled_state_shares": {"O": 0.95, "Si": 0.04, "Hf": 0.0, "Zr": 0.01, "Sr": 0.01}, "lowest_empty_state_shares": {"O": 0.4, "Si": 0.0, "Hf": 0.59, "Zr": 0.01, "Sr": 0.0}, "threshold_shift_V": 0.295, "largest_force_left_eV_per_angstrom": 0.089, "dopants": {"Sr": {"effective_coordination_number": 6.01, "oxygen_bond_angstrom": 2.633, "share_of_its_oxygens_on_Si": 0.46, "share_of_its_oxygens_on_Hf": 0.38}, "Zr": {"effective_coordination_number": 5.19, "oxygen_bond_angstrom": 2.079, "share_of_its_oxygens_on_Si": 0.45, "share_of_its_oxygens_on_Hf": 0.55}}, "Si_O_Si_bridges": 41, "oxygens_on_one_Si": 14, "O_O_bonds": 0}, "structure_from_the_learned_potentials": {"cell_angstrom": [10.5, 10.5, 29.0], "elements": "O O Si O O O O O O Si Si O Si Si Si O O O Si O O O Si O O O Si Si O O Si O O O Si O Si O O Si O O O O O Si O Si O Si Si O O Si Si Si O O O O O Si O O O O Si Si O O O O Hf Hf O Hf O O Hf O Hf O O Hf Hf O Hf O Hf O O O O O O Hf O O O O O Hf O Hf O O Hf Hf O O Hf O O O O O O O O O Hf O O O O Hf O O Hf Hf Hf O O Hf O Hf Hf O O O O O Hf O O Zr O O O Zr O O Zr Zr O O Zr O O Sr Zr Sr O O O O", "tags": "1000010001111101010001000001111010010001110111011001110010010001001010101112121211112221212222111111221111212121222121221211221211112222222211221111111111111111111111", "positions_angstrom": [[5.211, 4.071, 10.048], [2.27, 1.735, 8.301], [4.449, 5.534, 6.104], [8.019, 7.15, 5.111], [8.524, 3.012, 6.336], [10.438, 5.298, 10.361], [5.318, 6.712, 5.363], [0.569, 9.319, 8.551], [6.514, 10.289, 7.601], [2.723, 0.768, 9.552], [1.727, 7.232, 12.191], [5.956, 8.693, 9.771], [0.329, 1.364, 11.469], [10.058, 1.757, 18.275], [6.81, 8.898, 8.419], [7.1, 10.205, 11.731], [5.598, 1.404, 5.738], [8.341, 9.029, 9.024], [6.651, 0.181, 6.003], [6.735, 7.722, 7.309], [9.37, 0.597, 7.755], [3.008, 6.168, 12.552], [8.494, 4.187, 7.448], [1.124, 5.967, 8.227], [9.398, 8.479, 6.802], [2.342, 7.92, 7.08], [1.857, 1.486, 6.714], [9.85, 3.767, 10.1], [4.878, 8.921, 12.189], [0.31, 6.742, 12.859], [7.661, 1.217, 11.879], [7.057, 4.287, 8.149], [3.943, 3.457, 12.113], [2.818, 5.676, 6.01], [5.484, 4.293, 8.493], [3.985, 1.524, 10.289], [4.62, 2.615, 6.236], [8.17, 0.663, 5.566], [8.886, 5.684, 7.032], [7.176, 7.142, 13.487], [2.194, 8.562, 12.909], [8.186, 5.86, 13.745], [1.88, 10.378, 6.482], [10.079, 2.983, 19.417], [0.492, 2.743, 10.56], [1.358, 5.867, 9.806], [4.791, 5.529, 7.699], [2.767, 4.587, 11.983], [7.146, 7.596, 11.924], [1.972, 9.331, 7.715], [1.638, 6.504, 6.76], [8.825, 3.881, 11.378], [9.169, 1.082, 11.196], [4.9, 2.723, 10.941], [9.27, 1.555, 6.432], [6.573, 7.714, 5.689], [1.599, 7.275, 10.566], [0.367, 1.914, 6.155], [4.869, 4.063, 5.504], [5.293, 9.398, 15.135], [4.868, 2.918, 7.838], [9.285, 6.987, 6.15], [3.149, 9.836, 8.707], [6.37, 2.125, 11.311], [9.59, 3.572, 8.476], [6.321, 9.27, 5.217], [6.268, 8.879, 11.372], [9.541, 9.507, 8.058], [1.505, 0.499, 10.623], [3.066, 2.214, 5.916], [2.49, 4.844, 10.374], [0.346, 6.641, 5.758], [4.929, 4.292, 19.719], [8.475, 4.315, 19.775], [7.249, 9.18, 17.69], [3.14, 0.648, 22.352], [6.57, 0.438, 20.113], [8.389, 9.74, 21.873], [4.792, 9.558, 19.783], [6.638, 7.335, 23.886], [8.487, 5.417, 15.834], [10.059, 10.317, 20.299], [7.228, 3.756, 15.882], [6.526, 1.547, 18.293], [10.139, 5.896, 22.363], [3.135, 4.522, 23.836], [8.392, 3.231, 23.459], [8.64, 7.701, 19.063], [4.89, 8.483, 23.457], [6.446, 8.422, 20.102], [1.39, 7.012, 22.07], [4.888, 1.766, 22.066], [4.89, 7.014, 22.068], [3.137, 9.772, 23.82], [8.773, 5.089, 17.95], [8.222, 9.621, 19.701], [7.888, 8.286, 14.402], [2.553, 9.282, 18.036], [9.031, 0.067, 15.349], [10.203, 5.491, 20.159], [10.138, 7.334, 23.886], [3.139, 5.895, 22.363], [3.13, 0.488, 20.167], [1.539, 4.304, 19.576], [6.898, 1.196, 16.324], [9.927, 2.304, 16.762], [6.638, 5.898, 22.36], [3.805, 9.742, 16.537], [10.143, 2.081, 23.879], [1.56, 5.77, 18.149], [8.389, 8.486, 23.458], [4.781, 5.678, 18.222], [8.394, 4.49, 21.88], [1.393, 1.766, 22.061], [1.385, 9.738, 21.872], [6.822, 3.142, 19.574], [6.642, 9.778, 23.829], [3.262, 3.15, 19.936], [4.895, 9.739, 21.874], [10.144, 4.524, 23.837], [1.442, 9.753, 19.77], [3.139, 2.078, 23.886], [6.726, 5.661, 20.065], [9.669, 3.994, 14.653], [4.885, 4.488, 21.88], [4.889, 3.231, 23.461], [4.972, 3.022, 17.912], [6.64, 4.525, 23.831], [2.962, 7.2, 18.744], [6.578, 7.17, 18.48], [10.178, 6.666, 18.279], [3.24, 8.353, 20.324], [8.388, 7.015, 22.069], [10.141, 0.647, 22.353], [6.639, 2.084, 23.882], [1.39, 8.482, 23.457], [6.639, 0.649, 22.354], [3.142, 7.332, 23.889], [10.139, 9.776, 23.828], [8.391, 1.766, 22.066], [3.138, 5.663, 20.205], [6.787, 6.31, 16.568], [1.392, 3.23, 23.459], [1.39, 4.486, 21.878], [2.839, 8.452, 15.398], [2.991, 1.754, 18.298], [1.41, 4.201, 12.806], [8.604, 0.962, 18.546], [9.862, 6.874, 16.3], [4.116, 8.084, 13.806], [0.954, 0.895, 18.494], [1.844, 3.262, 17.852], [8.496, 2.081, 15.235], [5.34, 4.558, 16.44], [0.608, 1.378, 13.039], [7.831, 1.723, 13.408], [7.289, 9.673, 15.771], [5.663, 6.788, 13.967], [4.773, 8.183, 18.092], [0.198, 8.847, 14.531], [9.902, 4.863, 12.811], [1.723, 2.834, 15.018], [0.906, 7.926, 19.227], [4.847, 0.397, 18.165], [3.883, 4.314, 15.379], [3.007, 1.045, 16.335]]}, "structure_after_r2SCAN": {"cell_angstrom": [10.5, 10.5, 29.0], "elements": "O O Si O O O O O O Si Si O Si Si Si O O O Si O O O Si O O O Si Si O O Si O O O Si O Si O O Si O O O O O Si O Si O Si Si O O Si Si Si O O O O O Si O O O O Si Si O O O O Hf Hf O Hf O O Hf O Hf O O Hf Hf O Hf O Hf O O O O O O Hf O O O O O Hf O Hf O O Hf Hf O O Hf O O O O O O O O O Hf O O O O Hf O O Hf Hf Hf O O Hf O Hf Hf O O O O O Hf O O Zr O O O Zr O O Zr Zr O O Zr O O Sr Zr Sr O O O O", "tags": "1000010001111101010001000001111010010001110111011001110010010001001010101112121211112221212222111111221111212121222121221211221211112222222211221111111111111111111111", "positions_angstrom": [[5.244, 4.069, 10.048], [2.27, 1.735, 8.301], [4.449, 5.534, 6.104], [8.019, 7.15, 5.111], [8.524, 3.012, 6.336], [10.51, 5.221, 10.371], [5.318, 6.712, 5.363], [0.569, 9.319, 8.551], [6.514, 10.289, 7.601], [2.726, 0.752, 9.538], [1.783, 7.168, 12.125], [5.892, 8.639, 9.696], [0.302, 1.307, 11.392], [10.168, 1.518, 17.983], [6.81, 8.898, 8.419], [7.128, 10.08, 11.603], [5.598, 1.404, 5.738], [8.337, 9.031, 9.026], [6.651, 0.181, 6.003], [6.735, 7.722, 7.309], [9.37, 0.597, 7.755], [3.082, 6.102, 12.472], [8.494, 4.187, 7.448], [1.124, 5.967, 8.227], [9.398, 8.479, 6.802], [2.342, 7.92, 7.08], [1.857, 1.486, 6.714], [9.863, 3.714, 10.062], [4.905, 8.786, 12.096], [0.386, 6.638, 12.778], [7.674, 1.098, 11.689], [7.057, 4.287, 8.149], [4.031, 3.389, 12.076], [2.818, 5.676, 6.01], [5.484, 4.293, 8.493], [3.992, 1.501, 10.251], [4.62, 2.615, 6.236], [8.17, 0.663, 5.566], [8.886, 5.684, 7.032], [7.246, 6.95, 13.257], [2.246, 8.481, 12.862], [8.262, 5.681, 13.51], [1.88, 10.378, 6.482], [10.183, 2.732, 19.131], [0.507, 2.693, 10.514], [1.418, 5.801, 9.78], [4.791, 5.529, 7.699], [2.857, 4.508, 11.926], [7.18, 7.461, 11.714], [1.972, 9.331, 7.715], [1.638, 6.504, 6.76], [8.811, 3.811, 11.289], [9.179, 0.994, 11.006], [4.945, 2.674, 10.87], [9.27, 1.555, 6.432], [6.573, 7.714, 5.689], [1.668, 7.218, 10.51], [0.367, 1.914, 6.155], [4.869, 4.063, 5.504], [5.376, 9.179, 14.892], [4.868, 2.918, 7.838], [9.285, 6.987, 6.15], [3.149, 9.836, 8.707], [6.409, 2.02, 11.125], [9.59, 3.572, 8.476], [6.321, 9.27, 5.217], [6.276, 8.763, 11.271], [9.541, 9.507, 8.058], [1.525, 0.462, 10.622], [3.066, 2.214, 5.916], [2.557, 4.774, 10.318], [0.346, 6.641, 5.758], [5.031, 4.026, 19.391], [8.574, 4.048, 19.471], [7.312, 8.994, 17.406], [3.238, 0.375, 22.022], [6.664, 0.183, 19.795], [8.487, 9.467, 21.543], [4.878, 9.296, 19.466], [6.736, 7.062, 23.556], [8.562, 5.195, 15.589], [10.148, 10.061, 19.972], [7.323, 3.529, 15.616], [6.622, 1.298, 17.974], [10.237, 5.622, 22.033], [3.233, 4.248, 23.507], [8.49, 2.958, 23.129], [8.722, 7.467, 18.718], [4.988, 8.21, 23.127], [6.54, 8.166, 19.793], [1.488, 6.739, 21.741], [4.986, 1.493, 21.736], [4.988, 6.741, 21.738], [3.235, 9.499, 23.49], [8.862, 4.835, 17.654], [8.311, 9.372, 19.372], [7.97, 8.087, 14.166], [2.693, 9.123, 17.788], [9.119, -0.131, 15.094], [10.298, 5.251, 19.847], [10.236, 7.061, 23.556], [3.237, 5.622, 22.033], [3.236, 0.238, 19.866], [1.651, 4.058, 19.261], [6.995, 1.005, 16.022], [10.078, 2.094, 16.485], [6.736, 5.625, 22.03], [3.91, 9.521, 16.272], [10.241, 1.808, 23.55], [1.643, 5.516, 17.835], [8.487, 8.212, 23.128], [4.908, 5.411, 17.913], [8.492, 4.217, 21.55], [1.491, 1.492, 21.731], [1.483, 9.464, 21.543], [6.932, 2.889, 19.249], [6.74, 9.504, 23.499], [3.368, 2.895, 19.635], [4.993, 9.465, 21.544], [10.242, 4.251, 23.507], [1.535, 9.513, 19.463], [3.237, 1.805, 23.556], [6.829, 5.398, 19.76], [9.755, 3.829, 14.465], [4.983, 4.215, 21.55], [4.987, 2.958, 23.131], [5.069, 2.77, 17.597], [6.738, 4.251, 23.501], [3.033, 6.97, 18.411], [6.655, 6.914, 18.188], [10.267, 6.408, 17.984], [3.315, 8.088, 20.012], [8.486, 6.741, 21.739], [10.239, 0.373, 22.023], [6.737, 1.811, 23.552], [1.488, 8.208, 23.127], [6.737, 0.376, 22.024], [3.24, 7.059, 23.559], [10.237, 9.502, 23.498], [8.489, 1.492, 21.736], [3.237, 5.415, 19.865], [6.869, 6.099, 16.278], [1.49, 2.957, 23.129], [1.488, 4.213, 21.548], [2.996, 8.051, 15.312], [3.093, 1.497, 18.003], [1.513, 4.113, 12.732], [8.715, 0.728, 18.225], [9.951, 6.65, 16.02], [4.186, 7.816, 13.647], [1.057, 0.657, 18.2], [1.957, 3.018, 17.559], [8.643, 1.885, 14.965], [5.431, 4.323, 16.125], [0.463, 1.369, 12.978], [7.83, 1.589, 13.211], [7.36, 9.495, 15.492], [5.75, 6.538, 13.734], [4.858, 7.927, 17.794], [0.23, 8.608, 14.452], [9.997, 4.75, 12.666], [1.793, 2.698, 14.862], [1.003, 7.714, 18.827], [4.95, 0.154, 17.854], [3.947, 4.109, 15.09], [3.09, 0.813, 16.047]]}, "run_times": ["melt and quench of 2 cells with the learned potential PET-MAD, 64 runs (166 atoms): 2,000 to 5,212 s each on 4 vCPUs (AMD EPYC, Intel Xeon).", "r²SCAN relaxation, 128 runs (166 atoms): 101 to 847 s each on 16 vCPUs (AMD EPYC, Intel Xeon).", "HSE06 single point, 4 runs (166 atoms): 490 to 643 s each on 16 vCPUs (AMD EPYC)."]}